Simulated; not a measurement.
{"formula": "Li3V2(PO4)3", "space_group": "P2_1/c", "property": "orbital make-up of the electronic states", "method": {"name": "r²SCAN+U (U = 1 eV on V), with Löwdin's projections of the states", "program": "our DFT code", "known_error": "In our tests on eleven compounds of Cr to Ni, VASP's U, which acts on other orbitals than our DFT code's, gave the d states 1 to 9 points more of the valence edge, in one made the lowest empty state another band's, and moved the d states' centre up by up to 0.4 eV and the anion's p down by up to 0.6 in the five where those were compared, while another choice of orbitals often changes a share by 10 to 60% of itself."}, "notes": ["Our DFT code projects the states on free atoms' orbitals, made orthogonal by Löwdin's method, and our own script averages over energy, so counts and shares are approximate.", "A shell's centre is the mean energy of the middle 80% of its filled states, over all its element's atoms, and its marks are the means around their 10% and 90% points. Its count includes its share of the bonds, so a formally empty shell has one too.", "What a shell has below the lowest energy that is counted, as in the 2s bands of N, O and F, is left out, so its count can be short.", "Energies are from the valence-band top, and states are counted down to −12 eV. A shell may have gaps between its marks, so its centre is a mean and needn't be a level. Weight in a distant band can pull a mark far out, and the centre too.", "The U lowers the filled states of the shell that it acts on and raises the empty ones, so these figures depend on its size.", "The shares of the highest filled and the lowest empty state are means over any states that are degenerate with them. Those within 0.3 eV can differ, since a flatter band nearby can outweigh that state.", "The rest of the states lies in shells that aren't named, such as most elements' outer s, or in no orbital, as between the atoms. Most metals' empty p shells aren't projected on, so their neighbours' counts and shares take in part of that weight.", "The remaining notes are on the crystal's structure and ground state.", "In our tests on oxides, the gap in r²SCAN with a U missed measured ones by 0.5 eV on average, and was about as often too wide as too narrow.", "r²SCAN+U can choose the wrong magnetic order, or give one to a crystal that really has none."], "caution": "The crystal's structure or ground state is in some doubt; see the notes after the results.", "structure": {"cell": {"a": 8.593, "b": 8.626, "c": 14.721, "beta": 124.97}, "sites": [["Li", "4e", 0.0315, 0.2241, 0.3236], ["Li", "4e", 0.31, 0.1956, 0.2388], ["Li", "4e", 0.3812, 0.5835, 0.3034], ["V", "4e", 0.1362, 0.5409, 0.3885], ["V", "4e", 0.3654, 0.5312, 0.1114], ["P", "4e", 0.0445, 0.101, 0.6488], ["P", "4e", 0.25, 0.6153, 0.6468], ["P", "4e", 0.4572, 0.2497, 0.9931], ["O", "4e", 0.032, 0.2376, 0.1893], ["O", "4e", 0.092, 0.5225, 0.2381], ["O", "4e", 0.095, 0.5902, 0.6674], ["O", "4e", 0.1323, 0.5521, 0.9589], ["O", "4e", 0.1701, 0.5929, 0.5255], ["O", "4e", 0.2257, 0.1099, 0.6496], ["O", "4e", 0.2631, 0.1709, 0.9349], ["O", "4e", 0.3222, 0.7164, 0.1825], ["O", "4e", 0.3825, 0.6331, 0.4331], ["O", "4e", 0.4108, 0.0047, 0.2167], ["O", "4e", 0.4724, 0.1276, 0.5726], ["O", "4e", 0.4736, 0.1851, 0.4015]], "relaxed_in": "r²SCAN+U (U = 1 eV on V)", "starting_structure": "a measured one from the Crystallography Open Database"}, "values": {"filled_shells": {"V 3d": {"electrons_per_atom": 3.1, "centre_eV": -2.34, "lower_mark_eV": -7.2, "upper_mark_eV": -0.1}, "P 3p": {"electrons_per_atom": 1.0, "centre_eV": -6.75, "lower_mark_eV": -7.6, "upper_mark_eV": -4.1}, "O 2p": {"electrons_per_atom": 5.1, "centre_eV": -4.48, "lower_mark_eV": -7.9, "upper_mark_eV": -2.2}}, "shares_within_0.3_eV_of_the_valence_band_top_percent": {"V 3d": 74, "O 2p": 23, "P 3p": 1, "the rest": 2}, "shares_within_0.3_eV_of_the_conduction_band_bottom_percent": {"V 3d": 85, "O 2p": 12, "P 3p": 1, "the rest": 2}, "shares_of_the_highest_filled_state_percent": {"V 3d": 70, "O 2p": 28, "the rest": 2}, "shares_of_the_lowest_empty_state_percent": {"V 3d": 88, "O 2p": 8, "P 3p": 2, "the rest": 2}, "other_spins_edge_below_the_valence_band_top_eV": 1.83, "other_spins_edge_above_the_conduction_band_bottom_eV": 1.28, "top_and_bottom_have_opposite_spins": false}, "ground_state": {"method": "r²SCAN+U", "program": "our DFT code", "energy_above_hull_meV_per_atom": 5, "magnetic_order": "ferromagnetic", "kind_of_order_is_decided_in_this_method": false}, "notes_on_the_results": {"notes": ["The remaining notes are on the crystal's structure and ground state.", "The magnetic order is undecided, since the lowest states are too close to rank with confidence.", "The electrons with a U may settle in several states, and this is the lowest that a search found in this cell."]}, "run_times": {"this_property": ["Our DFT code, r²SCAN+U single point with density of states (80 atoms, 3×3×3 k-mesh, 245-point k-mesh for the density of states, spin-polarised): 11 min on 16 vCPUs (AMD EPYC)."]}}